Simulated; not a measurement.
{"formula": "C12H18NiO4", "space_group": "P-1", "property": "electric field gradients and quadrupole couplings", "method": {"name": "r²SCAN+rVV10", "program": "our DFT code", "known_error": "In our tests on 74 crystals, 83 quadrupole couplings of various elements lay typically 10% from the measured ones, and within 25% four times in five, though small ones can be far off."}, "notes": ["The gradients are for atoms at rest. Vzz is the tensor's principal value of largest size. A coupling is the size of eQVzz/h, for the isotope's tabulated quadrupole moment Q (Stone, IAEA, INDC(NDS)-0833, 2021). A site's number counts its element's sites in the structure's order.", "The gradient at Ni is less sure than the known error says. In our repeats of gradients over 0.3 × 10²¹ V/m² that passed our other checks, our DFT code's and VASP's sizes differed by over a quarter at 17 of 48 sites of Ni and 12 of 44 of Ir, against 4% of all others.", "Our tests had no ²H. Where water or a CH₃, NH₃ or NH₄ group turns, a measured coupling is an average, and can be far smaller."], "caution": "Some of these results are doubtful; see the notes after them.", "structure": {"cell": {"a": 4.998, "b": 7.856, "c": 8.505, "alpha": 111.83, "beta": 91.84, "gamma": 107.03}, "sites": [["Ni", "1a", 0, 0, 0], ["H", "2i", 0.0742, 0.7908, 0.5711], ["H", "2i", 0.0769, 0.599, 0.7074], ["H", "2i", 0.2014, 0.5549, 0.0988], ["H", "2i", 0.1059, 0.0318, 0.6971], ["H", "2i", 0.2892, 0.9801, 0.5222], ["H", "2i", 0.2637, 0.5489, 0.5316], ["H", "2i", 0.3397, 0.4879, 0.7055], ["H", "2i", 0.4008, 0.7055, 0.3073], ["H", "2i", 0.427, 0.3282, 0.874], ["C", "2i", 0.2239, 0.9379, 0.6278], ["C", "2i", 0.2828, 0.5939, 0.6705], ["C", "2i", 0.3316, 0.861, 0.1585], ["C", "2i", 0.3763, 0.6868, 0.1731], ["C", "2i", 0.4723, 0.9541, 0.7446], ["C", "2i", 0.4971, 0.2099, 0.2375], ["O", "2i", 0.1134, 0.824, 0.0528], ["O", "2i", 0.2924, 0.21, 0.143]], "relaxed_in": "r²SCAN+rVV10", "starting_structure": "a measured one from the Crystallography Open Database"}, "values": {"sites": {"Ni": {"Vzz_1e21_V_per_m2": -18.9, "asymmetry": 0.46, "isotope": "61Ni", "quadrupole_coupling_size_MHz": 74.1, "highest_NQR_line_MHz": 38.3}, "H1": {"Vzz_1e21_V_per_m2": 2.87, "asymmetry": 0.04, "isotope": "2H", "quadrupole_coupling_size_MHz": 0.198, "highest_NQR_line_MHz": 0.151}, "H2": {"Vzz_1e21_V_per_m2": 2.73, "asymmetry": 0.02, "isotope": "2H", "quadrupole_coupling_size_MHz": 0.189, "highest_NQR_line_MHz": 0.143}, "H3": {"Vzz_1e21_V_per_m2": 2.78, "asymmetry": 0.02, "isotope": "2H", "quadrupole_coupling_size_MHz": 0.192, "highest_NQR_line_MHz": 0.145}, "H4": {"Vzz_1e21_V_per_m2": 2.77, "asymmetry": 0.03, "isotope": "2H", "quadrupole_coupling_size_MHz": 0.192, "highest_NQR_line_MHz": 0.145}, "H5": {"Vzz_1e21_V_per_m2": 2.74, "asymmetry": 0.03, "isotope": "2H", "quadrupole_coupling_size_MHz": 0.189, "highest_NQR_line_MHz": 0.143}, "H6": {"Vzz_1e21_V_per_m2": 2.81, "asymmetry": 0.02, "isotope": "2H", "quadrupole_coupling_size_MHz": 0.194, "highest_NQR_line_MHz": 0.147}, "H7": {"Vzz_1e21_V_per_m2": 2.86, "asymmetry": 0.02, "isotope": "2H", "quadrupole_coupling_size_MHz": 0.198, "highest_NQR_line_MHz": 0.149}, "H8": {"Vzz_1e21_V_per_m2": 2.8, "asymmetry": 0.03, "isotope": "2H", "quadrupole_coupling_size_MHz": 0.194, "highest_NQR_line_MHz": 0.147}, "H9": {"Vzz_1e21_V_per_m2": 2.72, "asymmetry": 0.02, "isotope": "2H", "quadrupole_coupling_size_MHz": 0.188, "highest_NQR_line_MHz": 0.142}, "C1": {"Vzz_1e21_V_per_m2": 0.91, "asymmetry": 0.27}, "C2": {"Vzz_1e21_V_per_m2": -0.75, "asymmetry": 0.96}, "C3": {"Vzz_1e21_V_per_m2": 3.71, "asymmetry": 0.83}, "C4": {"Vzz_1e21_V_per_m2": -0.77, "asymmetry": 0.85}, "C5": {"Vzz_1e21_V_per_m2": 0.21, "asymmetry": 0.19}, "C6": {"Vzz_1e21_V_per_m2": 3.58, "asymmetry": 0.83}, "O1": {"Vzz_1e21_V_per_m2": 10.1, "asymmetry": 0.9, "Vzz_axis": "towards a neighbouring C", "isotope": "17O", "quadrupole_coupling_size_MHz": 6.28, "highest_NQR_line_MHz": 1.69}, "O2": {"Vzz_1e21_V_per_m2": 10.2, "asymmetry": 0.92, "Vzz_axis": "towards a neighbouring C", "isotope": "17O", "quadrupole_coupling_size_MHz": 6.34, "highest_NQR_line_MHz": 1.7}}}, "ground_state": {"method": "r²SCAN+rVV10", "program": "our DFT code", "energy_above_hull_meV_per_atom": 131, "magnetic_order": "none"}, "notes_on_the_results": {"notes": ["By Löwdin's projections, O1's p orbital along the axis of Vzz holds 1.43 electrons, and the two across it 1.69 each on average; O2's p orbital along the axis of Vzz holds 1.43 electrons, and the two across it 1.69 each on average. These counts move charge from anions to cations, so they compare only between sites with like neighbours, and to about 0.03 electron. In our tests such counts followed large changes of a gradient, but not always those of about 10%.", "Where the asymmetry is near 1, Vzz's sign and axis say little.", "The remaining notes are on the crystal's structure and ground state.", "Its volume ends 9% smaller and its cell's c ends 6% shorter than in the measured structure from which it began. The calculation leaves out thermal and zero-point expansion.", "In our tests on crystals of molecules, so narrow a gap in r²SCAN+rVV10 was typically 40 to 50% narrower than HSE06's."]}, "run_times": {"this_property": ["Our DFT code, r²SCAN+rVV10 single point with electric field gradients (35 atoms, 160 k-points): 19 s on 16 vCPUs (AMD EPYC).", "Our DFT code, r²SCAN+rVV10 single point (35 atoms, 160 k-points): 19 s on 16 vCPUs (AMD EPYC).", "Together these used 10 vCPU-minutes."]}}